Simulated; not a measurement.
{"formula": "BaZn2As2", "space_group": "Pnma", "property": "the gap and the moments in a hybrid functional", "method": {"name": "a hybrid functional, starting from the crystal as relaxed in r²SCAN", "program": "dft", "settings": {"hybrid": "PBE0"}, "run_in": "PBE0", "as_run": ["The DFT code calculated the crystal as relaxed in r²SCAN, with no atom moved, in PBE0, which has 25% exact exchange at every range, with the rest of exchange and correlation from PBE."], "in_general": "Bands and any moments are made self-consistent in the hybrid from the ground state's magnetic order, with atoms held and without spin–orbit coupling. The less a crystal screens, the more exact exchange it needs. In our tests against 125 nonmagnetic solids' measured gaps, HSE06 was mostly nearer where PBE0 gave under 5 eV, which averaged 0.5 too wide. PBE0 was nearer above. Beyond 6.5 eV both fell short. The DFT code gives the levels and the moments, and our own scripts find the band edges among them."}, "notes": ["The DFT code calculated the crystal as relaxed in r²SCAN, with no atom moved, in PBE0, which has 25% exact exchange at every range, with the rest of exchange and correlation from PBE."], "structure": {"cell": {"a": 10.032, "b": 4.246, "c": 10.874}, "sites": [["Ba", "4c", 0.247, 0.25, 0.3262], ["Zn", "4c", 0.048, 0.25, 0.6172], ["Zn", "4c", 0.099, 0.25, 0.0505], ["As", "4c", 0.3504, 0.25, 0.0399], ["As", "4c", 0.4788, 0.25, 0.6595]], "relaxed_in": "r²SCAN", "starting_structure": "a measured one from the Crystallography Open Database"}, "values": {"band_gap_by_PBE0_in_eV": 1.39}, "notes_on_the_results": {"notes": ["Band gap (PBE0): 1.39 eV, direct, at Γ. r²SCAN's own gap is 0.54 eV, and direct."]}, "run_times": {"this_calculation": ["PBE0 single point (20 atoms, 32 k-points): 34 s on 32 vCPUs (AMD EPYC)."]}}